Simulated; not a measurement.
{"formula": "Rb2MnBr4", "space_group": "P2_1/m", "property": "band gap", "method": {"name": "HSE06, without phonons or spin–orbit coupling", "program": "dft"}, "notes": ["Whether the gap is direct is judged in the zone of the magnetic cell, which is twice as large as the crystal's primitive cell and folds its bands.", "Excitations within a partly filled d shell can absorb light far below this gap.", "The remaining notes are on the crystal's structure and ground state.", "r²SCAN+U+rVV10 can choose the wrong magnetic order, or give one to a crystal that really has none."], "values": {"band_gap_eV": 4.81, "gap_type": "direct", "least_direct_gap_eV": 4.81, "sizes_of_the_largest_moments_within_atomic_spheres_μB": {"Mn": 4.39}}, "structure": {"cell": {"a": 7.237, "b": 7.488, "c": 9.708, "beta": 110.08}, "sites": [["Rb", "2e", 0.1954, 0.25, 0.0385], ["Rb", "2e", 0.295, 0.25, 0.5834], ["Mn", "2e", 0.7912, 0.25, 0.2144], ["Br", "2e", 0.5725, 0.25, 0.3632], ["Br", "2e", 0.6212, 0.25, 0.9406], ["Br", "4f", -0.0232, 0.0083, 0.7222]], "relaxed_in": "r²SCAN+U+rVV10 (U = 1.7 eV on Mn)", "starting_structure": "a calculated one from the Alexandria database"}, "ground_state": {"method": "r²SCAN+U+rVV10", "program": "dft", "energy_above_hull_meV_per_atom": 22, "band_gap_eV": 4.18, "magnetic_order": "antiferromagnetic"}, "notes_on_the_results": {"notes": ["The remaining notes are on the crystal's structure and ground state.", "Another structure of this formula, one from the Materials Project in space group I4/mmm, lies 12 meV per atom below the crystal."], "on_the_method": {"known_error": "We have no test on such salts of divalent manganese, and in our tests on ten ionic halides without moments, to which it gave 4 to 6 eV, HSE06 was 1.1 to 2.6 eV narrower than the measured band gap."}}, "run_times": {"this_property": ["HSE06 single point with band energies (28 atoms, 9 k-points, bands at 7 k-points, spin-polarised): 86 s on 32 vCPUs (Intel Xeon)."]}}